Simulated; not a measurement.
{"material": "amorphous SiO₂/largely crystalline HfO₂ with an oxide layer of Rb", "family": "dipole layers between amorphous silica and largely crystalline hafnia", "design": {"dopant": "Rb", "codopant": null, "share": 50}, "added_cations_1e14_per_cm2": {"Rb": 7.26}, "method": "Learned potentials made this structure. NEP89 quenched the two films, and PET-MAD relaxed them, and then, with every mass set to 25 u, melted the middle of the stack at 5000 K, held it at 3200 K for 4.5 ps, cooled it to 1400 K in 9 ps and then to 100 K, and relaxed it. r²SCAN at 500 eV (PAW, Γ point, dipole correction) then relaxed it for up to 12 steps, towards 0.12 eV/Å. Atoms tagged 0 stayed where the potentials put them, and those tagged 2 moved as one body. The undoped stacks' and crystalline oxides' values were calculated beforehand in the DFT code, with the same PAW files. A threshold shift is the vacuum step of a blank, which is the same stack with a layer of HfO₂, less this stack's.", "check_against_measurements": "This method missed its check: for six elements, differences between mean shifts were 0.32 V off, where 0.25 was allowed and predicting no change gives 0.44. That supports a large change's direction, and not its size. The other quantities are unchecked. No measured shift was compared for Rb.", "limits": "There is no silicon channel, gate metal or fixed charge, and the layer was put at the interface by hand. The potentials have no explicit long-range electrostatics. PET-MAD's energies favour large dipoles more than r²SCAN's do, so it probably exaggerates differences between layers. The slab's free faces can set its gap. The melt's height is fixed by an assumed volume for each oxide, which the added thickness mostly repeats.", "note": "This is one small glass. Its step scatters from glass to glass by 0.6 to 1.2 V, depending on the layer, so only the mean of many is a prediction. A state's shares are as the DFT code divides it among the atoms, and another division would give other shares.", "zero_of_the_shifts": "The blank only adds HfO₂ to HfO₂, which should shift nothing, yet its vacuum step lies 0.26 ± 0.05 V from that of the stack with no layer, for an unknown cause. So the zero of these shifts is unsure by about that much, and those from the blank were mostly more negative than the measured ones.", "threshold_shift_of_all_cells_V": {"mean": -2.166, "standard_error": 0.126, "cells": 112, "mean_from_the_stack_with_no_layer": -1.906}, "r2SCAN": {"vacuum_step_hafnia_less_silica_eV": 1.85, "slab_gap_eV": 2.335, "highest_filled_state_shares": {"O": 0.92, "Si": 0.0, "Hf": 0.05, "Rb": 0.03}, "lowest_empty_state_shares": {"O": 0.65, "Si": 0.32, "Hf": 0.0, "Rb": 0.03}, "threshold_shift_V": -3.672, "largest_force_left_eV_per_angstrom": 0.101, "dopants": {"Rb": {"effective_coordination_number": 4.47, "oxygen_bond_angstrom": 2.835, "share_of_its_oxygens_on_Si": 0.52, "share_of_its_oxygens_on_Hf": 0.48}}, "Si_O_Si_bridges": 46, "oxygens_on_one_Si": 4, "O_O_bonds": 0}, "structure_from_the_learned_potentials": {"cell_angstrom": [10.5, 10.5, 29.0], "elements": "O O Si O O O O O O Si Si Si Si O O Si O Si O O O Si Si O O Si O O Si O O O O Si O Si Si O O Si O O O O O O O O Si O O O Si O O O O Si Si Si Si O Si Si O O O O O Si O O Hf O O Hf O Hf Hf O O O Hf Hf O O Hf O Hf O Hf O O O Hf O Hf O O O O O Hf O O O O O O O O O O O O O O O O Hf O O Hf Hf O O O Hf O O Hf Hf O O O Hf O O Hf Hf O Hf Hf Hf Rb Rb O Rb Rb Rb Rb Rb O O Rb O", "tags": "110010010100100011101110111010101001111001101001011001010110000100111010212121212121211122222212111112212222111211112111111211222211222212212122111111111111", "positions_angstrom": [[1.987, 10.408, 13.382], [4.268, 8.778, 9.677], [0.344, 5.976, 6.008], [9.718, 9.804, 5.196], [3.882, 3.248, 10.239], [4.152, 6.838, 7.695], [7.251, 0.693, 5.08], [9.771, 6.684, 11.203], [0.529, 8.757, 7.315], [6.89, 0.961, 10.737], [0.458, 9.596, 8.687], [3.5, 6.407, 6.268], [6.961, 5.996, 10.26], [6.832, 5.11, 6.558], [0.654, 3.058, 7.739], [5.507, 4.121, 6.426], [7.196, 0.003, 9.476], [1.675, 8.807, 12.973], [9.759, 9.012, 9.651], [6.113, 8.684, 7.7], [1.499, 2.738, 10.107], [5.279, 3.533, 9.557], [9.668, 8.339, 11.151], [4.323, 5.068, 5.811], [2.852, 8.411, 11.847], [2.921, 9.271, 10.464], [9.317, 5.689, 13.719], [5.189, 3.599, 7.934], [0.498, 2.121, 9.027], [5.562, 2.706, 5.554], [7.895, 5.75, 8.926], [8.28, 10.356, 7.284], [8.086, 1.551, 11.71], [6.818, 10.139, 7.967], [4.544, 0.043, 5.164], [1.801, 1.002, 12.187], [2.574, 3.438, 11.163], [6.132, 10.307, 11.646], [2.565, 0.307, 10.889], [5.759, 1.071, 5.718], [3.595, 9.379, 7.315], [8.331, 8.871, 11.868], [7.609, 5.4, 11.617], [9.48, 6.137, 6.937], [2.29, 4.887, 11.651], [8.721, 3.647, 7.288], [3.735, 7.748, 5.306], [1.738, 8.91, 9.439], [0.486, 8.895, 5.681], [9.562, 2.175, 9.76], [0.346, 8.956, 12.048], [1.92, 6.02, 6.485], [4.563, 8.34, 8.119], [9.651, 3.861, 11.815], [1.916, 9.595, 5.236], [5.662, 5.048, 10.044], [0.292, 7.362, 5.111], [6.699, 8.697, 11.845], [9.146, 5.422, 12.187], [8.717, 0.44, 5.812], [3.476, 9.358, 5.686], [0.119, 4.393, 5.529], [10.071, 3.192, 6.523], [9.51, 2.298, 11.386], [9.642, 1.796, 5.811], [0.574, 0.648, 8.311], [6.53, 7.548, 10.588], [2.628, 2.371, 12.445], [0.207, 1.392, 12.055], [8.234, 5.179, 7.425], [1.557, 7.89, 14.21], [5.866, 0.78, 7.314], [6.683, 5.814, 22.393], [6.145, 8.239, 13.234], [4.934, 6.928, 22.102], [6.711, 6.836, 18.71], [6.682, 4.441, 23.865], [4.917, 4.127, 19.78], [1.436, 3.151, 23.493], [8.435, 8.0, 18.178], [3.185, 4.442, 23.864], [4.823, 0.284, 18.194], [8.434, 8.401, 23.489], [3.154, 1.575, 18.738], [1.437, 9.656, 21.906], [5.093, 5.495, 18.322], [8.444, 4.134, 19.732], [6.635, 1.963, 16.323], [3.183, 5.814, 22.39], [3.184, 9.691, 23.865], [10.184, 0.568, 22.389], [10.184, 4.444, 23.866], [3.184, 2.001, 23.919], [6.684, 7.251, 23.918], [1.464, 9.338, 19.748], [1.436, 4.405, 21.909], [10.172, 6.834, 18.694], [1.275, 5.486, 18.252], [1.314, 7.977, 18.153], [6.717, 8.261, 20.11], [1.446, 2.724, 18.213], [8.432, 4.406, 21.91], [8.434, 3.15, 23.492], [10.157, 5.561, 20.272], [10.184, 2.003, 23.917], [3.183, 7.25, 23.915], [4.934, 1.679, 22.102], [10.184, 7.254, 23.917], [8.651, 2.781, 18.155], [10.168, 8.293, 20.082], [8.441, 5.52, 18.222], [8.432, 9.655, 21.905], [6.685, 0.277, 20.161], [10.175, 0.306, 20.263], [4.704, 2.79, 18.199], [3.188, 0.285, 20.281], [8.434, 6.93, 22.101], [3.17, 5.51, 20.148], [6.741, 5.542, 20.287], [6.695, 1.605, 18.198], [3.212, 8.31, 19.809], [6.696, 3.053, 19.75], [10.217, 1.57, 18.704], [6.684, 0.565, 22.392], [10.21, 3.027, 20.112], [3.142, 2.994, 20.161], [10.183, 9.694, 23.858], [1.435, 8.401, 23.489], [4.934, 9.652, 21.908], [1.436, 1.682, 22.102], [8.402, 9.469, 19.746], [1.444, 4.179, 19.772], [4.935, 4.403, 21.907], [6.685, 2.001, 23.918], [6.685, 9.692, 23.864], [4.934, 8.398, 23.491], [1.455, 0.245, 18.27], [8.434, 1.682, 22.101], [3.184, 0.565, 22.393], [3.208, 6.713, 18.296], [1.434, 6.931, 22.1], [4.973, 9.417, 19.708], [10.183, 5.816, 22.393], [4.935, 3.15, 23.491], [4.838, 4.219, 15.995], [4.368, 6.271, 12.803], [3.298, 6.452, 16.423], [8.632, 3.669, 15.628], [5.684, 0.228, 14.523], [2.858, 9.231, 16.161], [1.429, 5.321, 14.812], [1.31, 5.973, 9.382], [5.104, 8.008, 18.152], [8.509, 0.298, 18.217], [8.952, 8.175, 14.848], [6.208, 2.316, 10.134]]}, "structure_after_r2SCAN": {"cell_angstrom": [10.5, 10.5, 29.0], "elements": "O O Si O O O O O O Si Si Si Si O O Si O Si O O O Si Si O O Si O O Si O O O O Si O Si Si O O Si O O O O O O O O Si O O O Si O O O O Si Si Si Si O Si Si O O O O O Si O O Hf O O Hf O Hf Hf O O O Hf Hf O O Hf O Hf O Hf O O O Hf O Hf O O O O O Hf O O O O O O O O O O O O O O O O Hf O O Hf Hf O O O Hf O O Hf Hf O O O Hf O O Hf Hf O Hf Hf Hf Rb Rb O Rb Rb Rb Rb Rb O O Rb O", "tags": "110010010100100011101110111010101001111001101001011001010110000100111010212121212121211122222212111112212222111211112111111211222211222212212122111111111111", "positions_angstrom": [[1.972, 10.321, 13.348], [4.285, 8.787, 9.662], [0.344, 5.976, 6.008], [9.718, 9.804, 5.196], [3.882, 3.148, 10.225], [4.152, 6.838, 7.695], [7.251, 0.693, 5.08], [9.764, 6.613, 11.153], [0.529, 8.757, 7.315], [6.893, 0.913, 10.741], [0.458, 9.596, 8.687], [3.5, 6.407, 6.268], [6.948, 5.941, 10.26], [6.832, 5.11, 6.558], [0.654, 3.058, 7.739], [5.507, 4.121, 6.426], [7.222, -0.012, 9.46], [1.698, 8.704, 12.959], [9.786, 8.983, 9.66], [6.113, 8.684, 7.7], [1.495, 2.722, 10.097], [5.277, 3.48, 9.562], [9.66, 8.264, 11.156], [4.323, 5.068, 5.811], [2.86, 8.36, 11.798], [2.932, 9.251, 10.455], [9.33, 5.639, 13.705], [5.189, 3.599, 7.934], [0.495, 2.116, 9.025], [5.562, 2.706, 5.554], [7.882, 5.71, 8.915], [8.28, 10.356, 7.284], [8.094, 1.506, 11.69], [6.818, 10.139, 7.967], [4.544, 0.043, 5.164], [1.799, 0.928, 12.176], [2.586, 3.378, 11.161], [6.126, 10.242, 11.599], [2.598, 0.288, 10.871], [5.759, 1.071, 5.718], [3.595, 9.379, 7.315], [8.302, 8.792, 11.829], [7.614, 5.334, 11.594], [9.48, 6.137, 6.937], [2.332, 4.834, 11.634], [8.721, 3.647, 7.288], [3.735, 7.748, 5.306], [1.766, 8.924, 9.398], [0.486, 8.895, 5.681], [9.552, 2.169, 9.735], [0.344, 8.846, 12.062], [1.92, 6.02, 6.485], [4.563, 8.34, 8.119], [9.658, 3.804, 11.811], [1.916, 9.595, 5.236], [5.656, 4.984, 10.048], [0.292, 7.362, 5.111], [6.672, 8.618, 11.795], [9.147, 5.374, 12.186], [8.717, 0.44, 5.812], [3.476, 9.358, 5.686], [0.119, 4.393, 5.529], [10.071, 3.192, 6.523], [9.51, 2.256, 11.367], [9.642, 1.796, 5.811], [0.574, 0.648, 8.311], [6.535, 7.498, 10.51], [2.603, 2.311, 12.438], [0.207, 1.317, 11.998], [8.234, 5.179, 7.425], [1.698, 7.72, 14.142], [5.866, 0.78, 7.314], [7.322, 4.598, 21.861], [6.025, 8.13, 13.123], [5.573, 5.711, 21.57], [7.338, 5.676, 18.208], [7.321, 3.225, 23.334], [5.547, 2.965, 19.235], [2.075, 1.934, 22.962], [9.058, 6.847, 17.675], [3.824, 3.225, 23.332], [5.479, -0.852, 17.672], [9.074, 7.184, 22.957], [3.792, 0.428, 18.242], [2.076, 8.439, 21.375], [5.693, 4.363, 17.778], [9.081, 2.949, 19.217], [7.339, 0.798, 15.814], [3.822, 4.598, 21.859], [3.823, 8.475, 23.333], [10.823, -0.649, 21.857], [10.823, 3.227, 23.334], [3.824, 0.784, 23.388], [7.324, 6.034, 23.386], [2.076, 8.171, 19.219], [2.075, 3.189, 21.378], [10.789, 5.673, 18.203], [1.931, 4.342, 17.73], [1.892, 6.831, 17.611], [7.35, 7.072, 19.614], [2.088, 1.574, 17.705], [9.072, 3.189, 21.379], [9.074, 1.934, 22.961], [10.799, 4.35, 19.729], [10.823, 0.786, 23.386], [3.822, 6.034, 23.384], [5.573, 0.462, 21.571], [10.823, 6.037, 23.385], [9.305, 1.622, 17.636], [10.793, 7.094, 19.586], [9.067, 4.356, 17.708], [9.072, 8.439, 21.373], [7.33, -0.909, 19.611], [10.81, -0.9, 19.712], [5.298, 1.666, 17.614], [3.839, -0.924, 19.744], [9.073, 5.713, 21.57], [3.805, 4.326, 19.606], [7.359, 4.335, 19.743], [7.343, 0.432, 17.696], [3.836, 7.127, 19.209], [7.316, 1.874, 19.193], [10.866, 0.41, 18.186], [7.323, -0.652, 21.861], [10.851, 1.828, 19.601], [3.791, 1.814, 19.658], [10.822, 8.477, 23.327], [2.074, 7.184, 22.958], [5.573, 8.436, 21.376], [2.075, 0.466, 21.57], [9.034, 8.293, 19.237], [2.078, 3.004, 19.252], [5.574, 3.187, 21.376], [7.324, 0.784, 23.387], [7.324, 8.475, 23.332], [5.574, 7.182, 22.96], [2.107, -0.904, 17.757], [9.073, 0.465, 21.57], [3.823, -0.652, 21.862], [3.815, 5.552, 17.797], [2.073, 5.714, 21.569], [5.616, 8.251, 19.185], [10.822, 4.599, 21.862], [5.574, 1.933, 22.959], [5.393, 3.244, 15.442], [4.358, 6.078, 13.088], [3.88, 5.441, 15.862], [9.123, 2.771, 15.264], [5.384, -0.016, 14.339], [3.707, 8.161, 15.869], [1.45, 5.063, 14.733], [1.429, 6.013, 9.466], [5.776, 6.877, 17.619], [9.144, -0.88, 17.675], [9.001, 8.197, 15.176], [6.214, 2.267, 10.124]]}, "run_times": ["melt and quench of 2 cells with the learned potential PET-MAD, 64 runs (156 atoms): 2,021 to 5,232 s each on 4 vCPUs (AMD EPYC, Intel Xeon).", "r²SCAN relaxation, 121 runs (156 atoms): 140 to 1,164 s each on 16 vCPUs (AMD EPYC, Intel Xeon).", "HSE06 single point, 4 runs (156 atoms): 389 to 1,005 s each on 16 vCPUs (AMD EPYC, Intel Xeon)."]}